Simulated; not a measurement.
{"material": "amorphous SiO₂/largely crystalline HfO₂ with an oxide layer of 50% Lu and 50% Nd", "family": "dipole layers between amorphous silica and largely crystalline hafnia", "design": {"dopant": "Lu", "codopant": "Nd", "share": 50}, "added_cations_1e14_per_cm2": {"Lu": 3.63, "Nd": 3.63}, "method": "Learned potentials made this structure. NEP89 quenched the two films, and PET-MAD relaxed them, and then, with every mass set to 25 u, melted the middle of the stack at 5000 K, held it at 3200 K for 4.5 ps, cooled it to 1400 K in 9 ps and then to 100 K, and relaxed it. r²SCAN in our DFT code at 500 eV (PAW, Γ point, dipole correction) then relaxed it for up to 12 steps, towards 0.12 eV/Å. Atoms tagged 0 stayed where the potentials put them, and those tagged 2 moved as one body. The undoped stacks' and crystalline oxides' values were calculated beforehand in our DFT code, with the same PAW files. A threshold shift is the vacuum step of a blank, which is the same stack with a layer of HfO₂, less this stack's. The learned potential is poor for open 4f shells, so it melted La in place of Nd, and only the DFT relaxation tells the two apart. There Nd is trivalent, with its 4f electrons held in the core, so their levels are left out of the gap.", "check_against_measurements": "This method missed its check: for six elements, differences between mean shifts were 0.32 V off, where 0.25 was allowed and predicting no change gives 0.44. That supports a large change's direction, and not its size. The other quantities are unchecked. No measured shift was compared for Lu. No measured shift was compared for Nd.", "limits": "There is no silicon channel, gate metal or fixed charge, and the layer was put at the interface by hand. The potentials have no explicit long-range electrostatics. PET-MAD's energies favour large dipoles more than r²SCAN's do, so it probably exaggerates differences between layers. The slab's free faces can set its gap. The melt's height is fixed by an assumed volume for each oxide, which the added thickness mostly repeats.", "note": "This is one small glass. Its step scatters from glass to glass by 0.6 to 1.2 V, depending on the layer, so only the mean of many is a prediction. A state's shares are as our DFT code divides it among the atoms, and another division would give other shares.", "caution": "Some of these results are doubtful; see the notes after them.", "zero_of_the_shifts": "The blank only adds HfO₂ to HfO₂, which should shift nothing, yet its vacuum step lies 0.26 ± 0.05 V from that of the stack with no layer, for an unknown cause. So the zero of these shifts is unsure by about that much, and those from the blank were mostly more negative than the measured ones.", "threshold_shift_of_all_cells_V": {"mean": -0.295, "standard_error": 0.064, "cells": 128, "mean_from_the_stack_with_no_layer": -0.03}, "r2SCAN": {"vacuum_step_hafnia_less_silica_eV": -0.859, "slab_gap_eV": 4.232, "highest_filled_state_shares": {"Si": 0.02, "O": 0.95, "Hf": 0.02, "Nd": 0.0, "Lu": 0.01}, "lowest_empty_state_shares": {"Si": 0.0, "O": 0.4, "Hf": 0.6, "Nd": 0.0, "Lu": 0.0}, "threshold_shift_V": -1.283, "largest_force_left_eV_per_angstrom": 0.08, "dopants": {"Lu": {"effective_coordination_number": 4.98, "oxygen_bond_angstrom": 2.18, "share_of_its_oxygens_on_Si": 0.67, "share_of_its_oxygens_on_Hf": 0.5}, "Nd": {"effective_coordination_number": 5.56, "oxygen_bond_angstrom": 2.385, "share_of_its_oxygens_on_Si": 0.73, "share_of_its_oxygens_on_Hf": 0.55}}, "Si_O_Si_bridges": 36, "oxygens_on_one_Si": 24, "O_O_bonds": 0}, "structure_from_the_learned_potentials": {"cell_angstrom": [10.5, 10.5, 29.0], "elements": "Si Si O O O Si O Si Si O O Si O O Si O O O O O O Si O O Si Si Si Si O O O Si O O O O Si O Si O O O O O Si O O O Si O O Si O Si O O Si O O O Si O Si O O O O O Si O Si O Hf O Hf O O O O O O O O O Hf Hf Hf Hf O O O O O O O Hf Hf Hf O O O O O Hf Hf O O O O Hf O Hf O O O Hf O Hf Hf O Hf O O Hf O O O O Hf Hf Hf O Hf O O O O O Hf O Hf O O O Nd O O Lu O O O Lu Nd O O O O O Nd O O Lu Nd Lu", "tags": "11010011101110000100101101000010011000100000001101111100010111110011101111111111112121212122211211222122222122221212212212121221212111212111122211111111111111111111", "positions_angstrom": [[3.548, 5.526, 16.347], [4.808, 4.712, 13.986], [6.332, 1.3, 5.022], [3.431, 4.159, 13.432], [5.314, 8.679, 8.23], [4.929, 1.329, 5.876], [3.089, 0.926, 12.262], [8.398, 3.962, 10.409], [0.849, 8.828, 13.661], [9.841, 3.925, 6.75], [8.252, 2.444, 11.047], [6.647, 2.482, 14.452], [6.914, 0.082, 11.187], [1.359, 10.039, 5.269], [8.41, 9.022, 7.217], [3.289, 8.158, 5.449], [5.456, 6.79, 6.246], [7.393, 4.968, 11.106], [3.045, 9.826, 7.462], [9.927, 9.384, 6.788], [4.108, 5.987, 10.161], [8.284, 3.799, 7.211], [10.377, 4.099, 14.111], [6.084, 3.783, 13.663], [10.483, 0.13, 5.914], [7.667, 6.771, 16.883], [7.74, 1.018, 5.797], [6.879, 6.454, 6.94], [4.402, 2.863, 5.956], [0.426, 1.409, 6.784], [1.731, 3.226, 11.121], [3.821, 6.833, 6.228], [3.861, 0.31, 5.186], [5.646, 2.454, 11.146], [3.939, 5.465, 17.938], [8.003, 7.577, 6.612], [0.567, 2.962, 7.176], [3.082, 6.84, 7.707], [0.86, 4.0, 10.019], [7.867, 2.301, 6.783], [8.279, 9.181, 8.809], [9.19, 0.723, 5.043], [6.716, 6.516, 8.56], [3.444, 5.372, 5.602], [4.472, 10.071, 8.235], [1.948, 3.514, 6.601], [6.994, 1.427, 13.268], [0.616, 0.16, 18.102], [2.856, 9.693, 5.832], [6.555, 8.09, 10.675], [9.934, 4.465, 10.605], [3.198, 5.718, 8.892], [5.19, 6.198, 13.392], [6.944, 1.673, 11.636], [8.104, 3.951, 8.803], [0.556, 2.949, 8.794], [3.469, 4.04, 6.552], [1.199, 8.594, 15.238], [7.447, 10.14, 6.579], [8.711, 7.012, 15.691], [6.297, 9.276, 11.891], [10.496, 10.224, 13.855], [9.611, 3.232, 15.268], [3.288, 6.888, 15.58], [3.98, 4.497, 8.057], [5.157, 0.792, 7.41], [1.711, 5.229, 9.342], [2.137, 8.944, 12.682], [3.436, 9.952, 12.774], [7.414, 4.981, 6.515], [6.723, 8.185, 9.04], [8.022, 2.929, 15.145], [7.595, 6.579, 19.887], [9.362, 7.99, 20.275], [9.485, 4.073, 18.52], [4.623, 0.296, 18.312], [0.651, 2.846, 18.368], [2.232, 4.575, 16.348], [4.817, 4.751, 15.646], [9.546, 0.244, 20.062], [5.908, 5.414, 19.732], [2.428, 0.234, 19.979], [2.413, 9.621, 23.969], [5.974, 7.941, 20.269], [2.411, 2.936, 22.443], [2.356, 9.219, 18.66], [5.91, 8.185, 22.449], [9.397, 9.401, 18.519], [4.161, 6.782, 21.963], [9.474, 2.755, 20.308], [9.412, 9.617, 23.974], [7.66, 9.304, 22.156], [2.41, 1.56, 23.916], [7.906, 7.843, 18.145], [5.658, 9.596, 16.115], [4.163, 0.271, 23.541], [0.609, 6.682, 19.857], [0.833, 0.081, 15.986], [2.411, 6.811, 23.919], [0.661, 9.304, 22.153], [0.664, 6.783, 21.962], [3.827, 2.79, 18.173], [0.661, 4.054, 22.151], [5.911, 2.937, 22.444], [7.662, 0.27, 23.542], [2.409, 4.369, 23.97], [7.659, 6.784, 21.963], [2.469, 1.306, 15.295], [4.16, 1.533, 21.96], [7.662, 5.52, 23.542], [0.664, 1.532, 21.958], [9.411, 2.936, 22.443], [9.382, 9.707, 16.449], [5.912, 4.365, 23.972], [7.502, 10.361, 18.732], [4.161, 5.52, 23.544], [7.662, 1.532, 21.959], [7.828, 1.473, 19.839], [0.662, 5.52, 23.541], [9.412, 6.807, 23.916], [0.688, 1.417, 19.82], [4.162, 4.055, 22.155], [3.996, 9.88, 14.301], [9.411, 8.186, 22.447], [2.349, 7.932, 20.358], [4.164, 9.307, 22.152], [9.411, 1.556, 23.912], [0.611, 5.451, 18.234], [2.412, 8.187, 22.446], [4.043, 1.55, 19.769], [0.662, 0.271, 23.539], [2.435, 5.453, 20.012], [4.184, 6.598, 19.82], [0.641, 8.116, 18.384], [5.911, 9.614, 23.978], [5.612, 1.998, 15.602], [9.412, 4.367, 23.97], [2.382, 2.769, 20.291], [4.197, 0.515, 16.092], [5.918, 2.333, 20.17], [2.253, 4.11, 18.513], [5.912, 1.555, 23.911], [7.662, 4.055, 22.153], [5.908, 6.806, 23.918], [3.68, 2.148, 10.279], [7.921, 2.741, 18.276], [9.306, 5.448, 20.025], [8.757, 8.91, 14.533], [4.682, 9.168, 12.018], [10.231, 7.679, 13.425], [7.817, 5.439, 17.833], [5.904, 9.054, 18.136], [1.727, 2.645, 13.556], [6.924, 8.756, 13.286], [2.672, 9.862, 16.818], [10.428, 1.868, 15.464], [4.154, 0.072, 9.694], [9.699, 4.275, 16.493], [0.487, 6.112, 15.495], [4.012, 8.044, 18.446], [6.151, 7.037, 16.471], [5.765, 6.094, 11.337], [5.926, 3.817, 17.784], [5.011, 7.987, 14.842]]}, "structure_after_r2SCAN": {"cell_angstrom": [10.5, 10.5, 29.0], "elements": "Si Si O O O Si O Si Si O O Si O O Si O O O O O O Si O O Si Si Si Si O O O Si O O O O Si O Si O O O O O Si O O O Si O O Si O Si O O Si O O O Si O Si O O O O O Si O Si O Hf O Hf O O O O O O O O O Hf Hf Hf Hf O O O O O O O Hf Hf Hf O O O O O Hf Hf O O O O Hf O Hf O O O Hf O Hf Hf O Hf O O Hf O O O O Hf Hf Hf O Hf O O O O O Hf O Hf O O O Nd O O Lu O O O Lu Nd O O O O O Nd O O Lu Nd Lu", "tags": "11010011101110000100101101000010011000100000001101111100010111110011101111111111112121212122211211222122222122221212212212121221212111212111122211111111111111111111", "positions_angstrom": [[3.568, 6.13, 16.299], [4.698, 5.144, 13.996], [6.332, 1.3, 5.022], [3.277, 4.651, 13.511], [5.314, 8.679, 8.23], [4.929, 1.329, 5.876], [3.199, 1.296, 12.202], [8.46, 4.073, 10.392], [0.876, 9.324, 13.632], [9.841, 3.925, 6.75], [8.329, 2.584, 11.08], [6.64, 2.962, 14.339], [6.947, 0.275, 11.186], [1.359, 10.039, 5.269], [8.41, 9.022, 7.217], [3.289, 8.158, 5.449], [5.456, 6.79, 6.246], [7.532, 5.146, 11.088], [3.045, 9.826, 7.462], [9.927, 9.384, 6.788], [4.129, 6.008, 10.152], [8.284, 3.799, 7.211], [10.479, 4.681, 14.029], [5.902, 4.165, 13.505], [10.483, 0.13, 5.914], [7.721, 7.38, 16.83], [7.74, 1.018, 5.797], [6.879, 6.454, 6.94], [4.402, 2.863, 5.956], [0.426, 1.409, 6.784], [1.827, 3.339, 11.039], [3.821, 6.833, 6.228], [3.861, 0.31, 5.186], [5.723, 2.671, 10.975], [3.966, 6.165, 17.884], [8.003, 7.577, 6.612], [0.567, 2.962, 7.176], [3.082, 6.84, 7.707], [0.897, 4.056, 9.956], [7.867, 2.301, 6.783], [8.279, 9.181, 8.809], [9.19, 0.723, 5.043], [6.716, 6.516, 8.56], [3.444, 5.372, 5.602], [4.472, 10.071, 8.235], [1.948, 3.514, 6.601], [6.921, 1.786, 13.242], [0.609, 0.844, 18.031], [2.856, 9.693, 5.832], [6.517, 8.2, 10.686], [10.001, 4.562, 10.552], [3.219, 5.738, 8.89], [5.152, 6.583, 13.354], [6.96, 1.876, 11.597], [8.104, 3.951, 8.803], [0.556, 2.949, 8.794], [3.469, 4.04, 6.552], [1.188, 9.139, 15.224], [7.447, 10.14, 6.579], [8.865, 7.618, 15.734], [6.317, 9.454, 11.849], [10.549, 10.745, 13.767], [9.63, 3.824, 15.14], [3.354, 7.444, 15.453], [3.98, 4.497, 8.057], [5.157, 0.792, 7.41], [1.71, 5.282, 9.258], [2.16, 9.371, 12.646], [3.486, 10.322, 12.739], [7.414, 4.981, 6.515], [6.723, 8.194, 9.046], [8.054, 3.54, 14.845], [7.611, 7.275, 19.827], [9.327, 8.702, 20.194], [9.479, 4.752, 18.444], [4.628, 1.002, 18.236], [0.654, 3.536, 18.302], [2.218, 5.235, 16.348], [4.788, 5.213, 15.649], [9.546, 0.954, 19.992], [5.907, 6.12, 19.664], [2.428, 0.954, 19.908], [2.404, 10.342, 23.898], [5.971, 8.647, 20.205], [2.402, 3.658, 22.372], [2.339, 9.915, 18.619], [5.901, 8.907, 22.378], [9.388, 10.101, 18.448], [4.152, 7.504, 21.892], [9.463, 3.465, 20.231], [9.403, 10.338, 23.902], [7.651, 10.026, 22.085], [2.401, 2.282, 23.844], [7.854, 8.52, 18.048], [5.664, 10.096, 16.079], [4.154, 0.993, 23.469], [0.587, 7.376, 19.78], [0.848, 0.666, 15.904], [2.402, 7.533, 23.847], [0.652, 10.026, 22.082], [0.655, 7.505, 21.891], [3.846, 3.533, 18.147], [0.652, 4.776, 22.079], [5.902, 3.659, 22.372], [7.653, 0.992, 23.47], [2.4, 5.091, 23.898], [7.65, 7.506, 21.891], [2.5, 1.828, 15.124], [4.151, 2.255, 21.888], [7.652, 6.242, 23.471], [0.654, 2.254, 21.886], [9.402, 3.658, 22.372], [9.384, 10.357, 16.378], [5.903, 5.087, 23.901], [7.504, 11.06, 18.685], [4.152, 6.242, 23.473], [7.653, 2.254, 21.887], [7.824, 2.183, 19.765], [0.653, 6.242, 23.47], [9.403, 7.529, 23.845], [0.685, 2.115, 19.746], [4.152, 4.776, 22.084], [4.025, 10.341, 14.261], [9.402, 8.908, 22.376], [2.343, 8.646, 20.3], [4.155, 10.028, 22.081], [9.402, 2.278, 23.84], [0.572, 6.146, 18.152], [2.403, 8.909, 22.375], [4.041, 2.264, 19.686], [0.653, 0.993, 23.468], [2.414, 6.177, 19.94], [4.173, 7.304, 19.754], [0.628, 8.82, 18.344], [5.902, 10.336, 23.906], [5.678, 2.51, 15.556], [9.403, 5.089, 23.899], [2.372, 3.482, 20.229], [4.223, 1.043, 15.964], [5.915, 3.061, 20.088], [2.239, 4.809, 18.466], [5.903, 2.276, 23.839], [7.653, 4.776, 22.082], [5.899, 7.528, 23.847], [3.742, 2.222, 10.204], [7.901, 3.427, 18.196], [9.313, 6.144, 19.984], [8.801, 9.438, 14.501], [4.71, 9.436, 12.059], [10.264, 8.172, 13.402], [7.854, 6.093, 17.831], [5.9, 9.767, 18.136], [1.676, 3.086, 13.428], [6.971, 9.039, 13.268], [2.665, 10.512, 16.768], [10.445, 2.451, 15.327], [4.162, 0.115, 9.68], [9.658, 4.853, 16.385], [0.504, 6.631, 15.378], [4.003, 8.743, 18.394], [6.246, 7.46, 16.26], [5.788, 6.091, 11.37], [5.917, 4.548, 17.82], [5.12, 8.467, 14.72]]}, "notes_on_the_results": {"known_limit": "Where our DFT code holds a lanthanide's 4f shell in the core, it uses pslibrary's PAW files with an added f projector. That projector was set by agreement with VASP, so a repeat in VASP isn't wholly independent. "}, "run_times": ["melt and quench of 2 cells with the learned potential PET-MAD, 64 runs (164 atoms): 2,451 to 6,297 s each on 4 vCPUs (AMD EPYC, Intel Xeon).", "r²SCAN relaxation in our DFT code, 128 runs (164 atoms): 128 to 1,250 s each on 16 vCPUs (AMD EPYC, Intel Xeon).", "HSE06 single point in our DFT code, 4 runs (164 atoms): 422 to 1,020 s each on 16 vCPUs (AMD EPYC, Intel Xeon)."]}